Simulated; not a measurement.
{"formula": "SrCoGe2O6", "space_group": "C2/c", "property": "surface energy and band edges", "of": {"face": "(0 1 0)", "termination": "2 O, with Sr at 0.60 Å beneath it as cut"}, "method": {"name": "r²SCAN+U (U = 2.3 eV on Co) on a slab, with HSE06 for the band edges that are marked so", "program": "dft", "known_error": "Magnets with a gap are untested, and on ten faces of other crystals ionisation energies were on average 0.8 eV too low in r²SCAN and 0.4 eV off in HSE06, and up to 1.7 and 1.1 too low. No slab in those tests had a U."}, "notes": ["The slab was started in the crystal's magnetic order, and no other was tried at the face.", "The moments are sizes, for each element's outermost atoms, however deep those lie. Each is within a sphere whose radius is about 0.4 of its atom's shortest bond, so a change in that bond at the face changes the value by that alone.", "The cut isn't flat, but goes round some atoms.", "The cut breaks 7.4 Co–O (2.11 Å) and 7.4 Sr–O (2.49 Å) bonds per nm², for the two new faces together.", "The slab is bare and stoichiometric. A learned potential (PET-OMat) chose its cut and starting positions, from which r²SCAN+U relaxed it, with its middle held. A reconstruction may have been missed.", "The remaining notes are on the crystal's structure and ground state.", "In our tests on oxides, the gap in r²SCAN with a U missed measured ones by 0.5 eV on average, and was about as often too wide as too narrow.", "r²SCAN+U can choose the wrong magnetic order, or give one to a crystal that really has none."], "caution": "Some of these results are doubtful; see the notes after them.", "values": {"surface_energy_J_per_m2": 0.83, "ionisation_energy_eV": 6.33, "electron_affinity_eV": 3.57, "ionisation_energy_hse06_eV": 6.8, "electron_affinity_hse06_eV": 3.25, "gap_at_face_eV": 2.77, "tensile_surface_stress_averaged_over_directions_N_per_m": 0.4, "outer_atoms_move_out_from_slab_middle_A": {"O": 0.01}, "moment_within_spheres_of_topmost_atoms_μB": {"Co": 2.49}, "their_moment_within_spheres_in_the_crystal_μB": {"Co": 2.64}}, "structure": {"cell": {"a": 10.264, "b": 9.273, "c": 5.501, "beta": 105.53}, "sites": [["Sr", "4e", 0, 0.1947, 0.25], ["Co", "4e", 0, 0.5917, 0.25], ["Ge", "8f", 0.2188, 0.0961, 0.789], ["O", "8f", 0.1071, 0.4161, 0.1325], ["O", "8f", 0.1452, 0.0201, 0.0206], ["O", "8f", 0.1444, 0.2597, 0.6896]], "relaxed_in": "r²SCAN+U (U = 2.3 eV on Co)", "starting_structure": "a calculated one from the Materials Cloud three-dimensional crystals database, as copied in the data set Massive Atomic Diversity", "slab": {"atoms": 120, "thickness_A": 27.8, "surface_cell": {"a": 5.5, "b": 10.27, "gamma": 105.6}}}, "ground_state": {"method": "r²SCAN+U", "program": "dft", "energy_above_hull_meV_per_atom": 0, "magnetic_order": "antiferromagnetic"}, "notes_on_the_results": {"notes": ["In HSE06 the crystal and the slab may have their open shells in different states, so its band edges are less sure.", "In the slab's middle, the orbitals that have a U started from the crystal's own filling. Near its faces they went on from a thinner slab's, which had started from that too. The free atoms were slightly shaken. Some or all of the outer Co ions ended in another filling than the crystal's. The outer ions' other fillings weren't searched, and one may lie lower."]}, "run_times": {"this_property": ["The learned potential PET-OMat, first guess at the structure, which DFT may not use (40 atoms): 8 s on 4 vCPUs (Intel Xeon).", "The learned potential PET-OMat, screening and relaxations of candidate slabs, 5 runs: from 8 s (at most 96 atoms) to 21 min (at most 200 atoms, 11 faces) on 16 vCPUs, summing to 31 min.", "r²SCAN+U relaxation in a fixed cell, 9 runs (spin-polarised): from 93 s (40 atoms, 24 k-points, 5 steps) to 20 min (120 atoms, 4 k-points, cell with vacuum, 8 steps) on 16 vCPUs (AMD EPYC), summing to 61 min.", "r²SCAN+U relaxation in a fixed cell (200 atoms, 4 k-points, spin-polarised, cell with vacuum, 7 steps): 13 min on 32 vCPUs (AMD EPYC).", "r²SCAN+U single point, 13 runs (spin-polarised): from 27 s (40 atoms, 24 k-points) to 6.2 min (200 atoms, 4 k-points, cell with vacuum) on 16 vCPUs (AMD EPYC), summing to 26 min.", "r²SCAN+U single point with band energies, 4 runs (spin-polarised): from 20 s (40 atoms, 16 k-points, bands at 1 k-point) to 21 min (200 atoms, 4 k-points, bands at 14 k-points, cell with vacuum) on 16 vCPUs (AMD EPYC), summing to 39 min.", "HSE06 single point with band energies (40 atoms, 16 k-points, bands at 1 k-point, spin-polarised): 83 s on 32 vCPUs (AMD EPYC).", "HSE06 single point, 2 runs (80 atoms, spin-polarised, cell with vacuum): 1.9 h (3 k-points) and 2.7 h (6 k-points) on 32 vCPUs (AMD EPYC).", "HSE06 single point, out of memory (120 atoms, 4 k-points, spin-polarised, cell with vacuum): 75 s on 16 vCPUs (AMD EPYC).", "Together these used 199 vCPU-hours.", "These runs were for 4 cuts of its faces together."]}}